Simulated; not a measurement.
{"formula": "CaF2", "space_group": "Fm-3m", "property": "point defect", "of": {"defect": "interstitial Li"}, "method": {"name": "HSE06 supercell at one k-point, with the atoms relaxed from where r²SCAN left them after a search in PBEsol, and corrected for its size, with r²SCAN's changes of energy in a larger supercell of 117 atoms", "program": "VASP 6.6.1, with our DFT code for the band gap and the permittivities, and pydefect 0.10.1 for the correction", "known_error": "This sort of defect wasn't checked systematically, but donors' levels deeper than 0.1 eV were 0.3 eV from measured ones on average, and anion vacancies' 0.5 eV; those tests had no larger supercell and no relaxation in the hybrid."}, "notes": ["Charges from +1 to −1 were calculated, in a supercell of 60 atoms whose images lie 10.2 Å apart. There, at one mean-value k-point, away from Γ, VASP relaxed four defect structures with PBEsol, and then, with r²SCAN, the best at each charge that the defect held. A relaxation stops, often at its first step in the second functional, once it is predicted to gain under 4 meV more in the first or 8 meV in the second, and that gain is counted. One that runs out of steps may have up to 50 meV left. The size correction (after Kumagai and Oba) uses a static permittivity of 7.2.", "Only the nearest neighbours are listed, so longer bonds may be left out.", "The remaining notes are on the crystal's structure and ground state.", "The gap of a halide in r²SCAN is typically 25 to 35% too narrow, by our tests."], "caution": "Some of these results are doubtful; see the notes after them.", "values": {"host_band_gap_eV": 9.45, "stable_charges": [1, 0], "further_charges_may_be_stable": true, "transition_levels": [{"charges": "+1/0", "above_valence_band_eV": null, "below_conduction_band_eV": null}]}, "structure": {"cell": {"a": 5.44}, "sites": [["Ca", "4a", 0, 0, 0], ["F", "8c", 0.25, 0.25, 0.25]], "relaxed_in": "r²SCAN", "starting_structure": "a measured one from the Crystallography Open Database"}, "ground_state": {"method": "r²SCAN", "program": "our DFT code", "energy_above_hull_meV_per_atom": 0, "magnetic_order": "none"}, "notes_on_the_results": {"notes": ["VASP then relaxed the perfect cell and three of the defect's structures in HSE06, on the same lattice. The perfect cell's atoms hardly moved. The valence-band top is the perfect cell's highest level, moved by r²SCAN's step from its k-point to the true top, and the gap of 9.4 eV is HSE06's by our DFT code.", "The study in r²SCAN has these doubts. At a charge of −1, but for the move of the conduction-band bottom to HSE06's, electrons are bound hardly more deeply than in the perfect crystal, if at all, and may lie on the host. So that charge isn't counted. Whether a charge more negative than 0 is stable isn't known, since that turns on an energy that this method can't give. The hybrid started only from its structures, so a level beside a charge of −1 isn't settled here either.", "With r²SCAN, VASP also relaxed the states that are stable or nearly so in a larger supercell, of 117 atoms whose images lie 12.8 Å apart, and corrected them likewise. That changed their energies by −0.01 eV at +1 and +0.26 eV at −1. HSE06 wasn't run in that cell, and its energies at those charges are given the same changes.", "As the Fermi level rises through the gap, the defect's charge goes from +1 to 0. (+1/0) isn't settled: at a charge of 0, the search for a trapped electron found only one that has at most a quarter of its orbital on any one atom, and whose depth this method can't give. Such a carrier can still be a small polaron that one atom shares with its neighbours. By r²SCAN or r²SCAN+rVV10, with the self-interaction taken out, most that we examined had over two thirds of their orbital on seven atoms. Whatever that state's energy, the charges +1 and −1 cross 9.41 eV above the valence-band top and 0.04 eV below the conduction-band bottom, so the donor level is at least that deep. It isn't known whether the defect can turn negative.", "Counting from the valence-band top, the study from r²SCAN's energies, in the same gap, has (+1/−1) unsettled at 9.27 eV. Not all of that study's levels are settled.", "At a charge of +1, it has 8 F at 2.21 to 2.27 Å.", "The defect's own relaxation in HSE06 gained 0.00 eV at +1 and 0.02 eV at −1.", "These further numbers aren't settled. A state at a charge of 0 isn't counted, since a carrier is held only weakly or loosely, and a distortion that wasn't calculated might trap it. If it is counted, then by HSE06's own states, at +1, 0 and −1, (+1/0) lies 0.38 eV below the conduction-band bottom.", "HSE06 often makes so wide a gap too narrow, by a few tenths of an eV or, in the widest, by over 2 eV, so levels may lie further from one edge or both than is given, and one just inside the true gap may be missed.", "The remaining notes are on the crystal's structure and ground state.", "Only estimates put some other structures of this formula higher, so one may still be lower. They rest partly on a stored DFT result in our DFT code's r²SCAN+rVV10, shifted by a fit to the scale of our DFT code's r²SCAN, and partly on a structure that a learned potential relaxed, and DFT didn't."]}, "run_times": {"this_property": ["Our DFT code, r²SCAN single point (3 atoms, 6×6×6 k-mesh): 3 s on 4 vCPUs (AMD EPYC).", "Our DFT code, HSE06 single point with band energies (3 atoms, 5×5×5 k-mesh, bands at 3 k-points): 5 s on 16 vCPUs (AMD EPYC).", "Our DFT code, r²SCAN single point with band energies (3 atoms, 432 k-points, bands at 4 k-points): 3 s on 4 vCPUs (AMD EPYC).", "Our DFT code, r²SCAN DFPT Γ-point phonons, permittivity and Born charges with their ground state (3 atoms, 6×6×6 k-mesh, 6×6×6 k-mesh for the density and further k-points of its own for the field's response): 6 s on 4 vCPUs (AMD EPYC).", "pydefect, finite-size charge corrections, 15 runs: 2 to 3 s each on 4 vCPUs, summing to 34 s.", "Its runs, timed or not, include those on the perfect crystal, and the semilocal search for the defect's structures."]}}